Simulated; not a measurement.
{"material": "amorphous SiO₂/largely crystalline HfO₂ with an oxide layer of 75% Ce and 25% Eu", "family": "dipole layers between amorphous silica and largely crystalline hafnia", "design": {"dopant": "Eu", "codopant": "Ce", "share": 75}, "added_cations_1e14_per_cm2": {"Ce": 5.44, "Eu": 1.81}, "method": "Learned potentials made this structure. NEP89 quenched the two films, and PET-MAD relaxed them, and then, with every mass set to 25 u, melted the middle of the stack at 5000 K, held it at 3200 K for 4.5 ps, cooled it to 1400 K in 9 ps and then to 100 K, and relaxed it. r²SCAN in VASP at 420 eV (PAW, Γ point, dipole correction) then relaxed it for up to 12 steps, towards 0.12 eV/Å. Atoms tagged 0 stayed where the potentials put them, and those tagged 2 moved as one body. A threshold shift is the vacuum step of a blank, which is the same stack with a layer of HfO₂, less this stack's. The learned potential is poor for open 4f shells, so it melted Y in place of Eu, and only the DFT relaxation tells the two apart. There Eu is trivalent, with its 4f electrons held in the core, so their levels are left out of the gap. Our DFT code has no PAW file of Eu, Gd or Yb with 4f in the core, so VASP calculated these cells. The undoped ones are our DFT code's.", "check_against_measurements": "This method missed its check: for six elements, differences between mean shifts were 0.32 V off, where 0.25 was allowed and predicting no change gives 0.44. That supports a large change's direction, and not its size. The other quantities are unchecked. No measured shift was compared for Ce. No measured shift was compared for Eu.", "limits": "There is no silicon channel, gate metal or fixed charge, and the layer was put at the interface by hand. The potentials have no explicit long-range electrostatics. PET-MAD's energies favour large dipoles more than r²SCAN's do, so it probably exaggerates differences between layers. The slab's free faces can set its gap. The melt's height is fixed by an assumed volume for each oxide, which the added thickness mostly repeats.", "note": "This is one small glass. Its step scatters from glass to glass by 0.6 to 1.2 V, depending on the layer, so only the mean of many is a prediction. A state's shares are of its weight inside VASP's PAW spheres, and another division would give other shares.", "zero_of_the_shifts": "The blank only adds HfO₂ to HfO₂, which should shift nothing, yet its vacuum step lies 0.26 ± 0.05 V from that of the stack with no layer, for an unknown cause. So the zero of these shifts is unsure by about that much, and those from the blank were mostly more negative than the measured ones.", "threshold_shift_of_all_cells_V": {"mean": -0.483, "standard_error": 0.062, "cells": 123, "mean_from_the_stack_with_no_layer": -0.203}, "r2SCAN": {"vacuum_step_hafnia_less_silica_eV": -0.302, "slab_gap_eV": 1.314, "highest_filled_state_shares": {"O": 0.94, "Si": 0.0, "Hf": 0.06, "Ce": 0.0, "Eu": 0.0}, "lowest_empty_state_shares": {"O": 0.01, "Si": 0.0, "Hf": 0.0, "Ce": 0.99, "Eu": 0.0}, "threshold_shift_V": -0.696, "largest_force_left_eV_per_angstrom": 0.168, "dopants": {"Ce": {"effective_coordination_number": 4.57, "oxygen_bond_angstrom": 2.18, "share_of_its_oxygens_on_Si": 0.37, "share_of_its_oxygens_on_Hf": 0.59}, "Eu": {"effective_coordination_number": 4.71, "oxygen_bond_angstrom": 2.295, "share_of_its_oxygens_on_Si": 0.67, "share_of_its_oxygens_on_Hf": 0.22}}, "Si_O_Si_bridges": 40, "oxygens_on_one_Si": 16, "O_O_bonds": 0}, "structure_from_the_learned_potentials": {"cell_angstrom": [10.5, 10.5, 30.0], "elements": "O O Si Si Si Si O Si O O O Si O O O O O O O O Si Si Si Si O O O O O O O Si O O O O O O Si O Si O O O Si Si Si Si O O Si Si Si O O O Si O O O O O O Si Si Si O O O O O O Hf O O O Hf O Hf O O Hf Hf O Hf O O O O Hf O Hf Hf O O O O O O O O O O O O O O O O Hf O O Hf Hf O Hf O O O O Hf Hf Hf O Hf Hf Hf Hf O O O O O O Hf O O O O Hf Hf O O Hf Ce O O Ce Eu O O O O O Ce O Ce O O O O Ce O O Ce O Eu", "tags": "01000011111001110101001001000010001001101101101111101111101100010011000011211122222122212221112211222121211111121222211212121221121122211211212111111111111111111111111", "positions_angstrom": [[1.488, 1.186, 7.249], [3.727, 1.372, 10.444], [5.208, 3.607, 6.593], [2.001, 6.512, 8.814], [0.108, 1.765, 7.944], [2.524, 10.424, 7.023], [8.134, 5.198, 11.655], [0.644, 4.253, 15.975], [5.867, 6.021, 12.801], [3.646, 10.282, 12.49], [8.706, 2.584, 11.238], [10.142, 4.735, 8.244], [2.964, 9.984, 8.542], [10.287, 8.722, 10.048], [4.829, 9.494, 10.341], [8.657, 6.8, 13.605], [0.076, 7.246, 5.45], [4.393, 9.145, 15.06], [6.92, 10.474, 6.462], [6.265, 0.544, 14.663], [5.449, 0.636, 6.796], [6.545, 5.991, 6.735], [4.545, 6.001, 11.94], [3.738, 6.014, 6.458], [5.057, 3.62, 8.21], [6.694, 3.764, 10.088], [7.717, 6.801, 5.979], [5.443, 2.107, 6.116], [2.614, 6.814, 5.626], [1.752, 9.341, 6.092], [1.963, 7.145, 10.275], [5.653, 4.68, 9.273], [9.348, 0.839, 7.434], [1.266, 7.563, 7.818], [8.053, 7.891, 11.021], [9.539, 5.99, 7.423], [3.376, 6.123, 8.043], [4.021, 7.561, 11.861], [5.825, 9.516, 14.391], [9.103, 8.836, 6.565], [4.599, 9.05, 11.875], [0.101, 1.668, 9.583], [10.342, 3.314, 7.463], [0.093, 5.787, 16.334], [8.191, 3.972, 10.635], [9.23, 7.217, 6.379], [3.858, 1.41, 12.153], [5.884, 1.441, 15.984], [4.632, 5.341, 10.37], [9.105, 4.441, 9.398], [9.641, 1.305, 10.943], [4.172, 0.146, 9.421], [0.715, 7.855, 11.086], [9.589, 8.255, 17.363], [5.907, 9.177, 12.797], [10.277, 6.654, 11.676], [8.654, 6.675, 11.986], [7.96, 9.428, 8.659], [7.617, 6.459, 16.85], [8.583, 0.088, 10.755], [6.523, 4.466, 6.167], [3.907, 4.44, 6.03], [3.986, 0.092, 6.276], [8.677, 9.12, 10.112], [1.427, 7.761, 6.201], [8.323, 10.082, 7.232], [4.914, 2.391, 12.774], [3.318, 5.092, 12.53], [5.176, 6.732, 6.268], [1.083, 5.178, 8.854], [6.45, 5.825, 8.386], [5.37, 0.556, 8.415], [7.375, 3.691, 20.445], [0.75, 5.473, 19.0], [7.522, 4.299, 22.728], [4.065, 10.006, 18.887], [5.835, 0.915, 19.312], [4.466, 7.305, 19.774], [7.522, 8.08, 24.107], [0.527, 6.834, 22.525], [4.022, 4.305, 22.738], [5.773, 5.416, 23.011], [4.02, 8.083, 24.113], [9.223, 4.578, 20.883], [5.772, 0.172, 23.02], [0.522, 4.304, 22.737], [9.272, 1.534, 24.5], [5.807, 5.052, 20.792], [2.271, 1.539, 24.507], [4.022, 2.835, 24.131], [5.772, 1.536, 24.497], [0.538, 9.427, 20.389], [7.901, 8.806, 20.648], [5.695, 10.091, 20.943], [2.272, 9.232, 24.544], [2.272, 3.984, 24.55], [0.486, 4.043, 11.577], [4.284, 2.219, 18.725], [9.268, 3.98, 24.549], [0.525, 9.558, 22.727], [4.014, 1.586, 22.544], [9.799, 3.363, 16.147], [2.27, 6.789, 24.491], [5.785, 0.276, 17.177], [7.52, 1.582, 22.542], [2.223, 2.687, 20.113], [7.316, 7.372, 19.343], [7.363, 9.932, 19.093], [4.881, 5.058, 15.287], [5.853, 6.172, 18.691], [9.265, 10.312, 20.978], [4.01, 6.834, 22.527], [8.78, 2.211, 17.427], [0.524, 8.082, 24.112], [5.774, 9.227, 24.539], [2.272, 0.177, 23.025], [7.522, 9.554, 22.721], [0.744, 8.666, 15.076], [0.105, 0.831, 12.111], [4.02, 9.559, 22.727], [0.297, 9.816, 16.699], [0.522, 2.834, 24.132], [4.046, 3.653, 20.326], [9.273, 6.784, 24.479], [0.583, 3.931, 20.287], [9.272, 5.415, 23.011], [2.272, 5.422, 23.016], [3.839, 9.022, 20.613], [5.692, 2.494, 20.721], [5.775, 3.981, 24.55], [7.058, 2.46, 16.373], [9.645, 7.92, 20.169], [5.77, 6.787, 24.478], [0.524, 1.586, 22.545], [7.522, 2.832, 24.128], [2.304, 10.376, 20.979], [2.614, 7.593, 17.498], [9.271, 9.225, 24.537], [0.71, 10.356, 18.662], [3.858, 9.038, 17.034], [9.274, 0.171, 23.02], [2.409, 5.077, 20.885], [7.52, 6.828, 22.523], [2.599, 6.424, 19.137], [9.262, 6.253, 18.24], [1.919, 3.485, 16.691], [2.44, 2.043, 12.706], [2.289, 1.684, 18.119], [0.353, 6.729, 14.258], [10.337, 2.775, 18.83], [8.993, 0.305, 16.92], [5.45, 7.732, 17.35], [2.373, 10.447, 16.707], [1.293, 4.639, 14.5], [3.63, 3.726, 14.609], [2.03, 7.976, 20.279], [1.302, 10.452, 13.648], [1.233, 8.522, 12.432], [0.416, 0.762, 15.197], [4.079, 4.971, 18.742], [7.403, 4.738, 18.749], [7.454, 8.904, 17.206], [6.93, 8.517, 15.047], [7.568, 2.091, 19.124], [2.169, 3.717, 11.113], [4.416, 2.095, 15.781], [6.694, 6.3, 14.798]]}, "structure_after_r2SCAN": {"cell_angstrom": [10.5, 10.5, 30.0], "elements": "O O Si Si Si Si O Si O O O Si O O O O O O O O Si Si Si Si O O O O O O O Si O O O O O O Si O Si O O O Si Si Si Si O O Si Si Si O O O Si O O O O O O Si Si Si O O O O O O Hf O O O Hf O Hf O O Hf Hf O Hf O O O O Hf O Hf Hf O O O O O O O O O O O O O O O O Hf O O Hf Hf O Hf O O O O Hf Hf Hf O Hf Hf Hf Hf O O O O O O Hf O O O O Hf Hf O O Hf Ce O O Ce Eu O O O O O Ce O Ce O O O O Ce O O Ce O Eu", "tags": "01000011111001110101001001000010001001101101101111101111101100010011000011211122222122212221112211222121211111121222211212121221121122211211212111111111111111111111111", "positions_angstrom": [[1.488, 1.186, 7.249], [3.754, 1.386, 10.428], [5.208, 3.607, 6.593], [2.001, 6.512, 8.814], [0.108, 1.765, 7.944], [2.524, 10.424, 7.023], [8.208, 5.242, 11.631], [0.907, 4.245, 15.918], [5.9, 5.963, 12.794], [3.795, 10.359, 12.511], [8.672, 2.582, 11.224], [10.142, 4.735, 8.244], [2.964, 9.984, 8.542], [10.333, 8.736, 9.94], [4.833, 9.487, 10.325], [8.809, 6.812, 13.573], [0.076, 7.246, 5.45], [4.677, 9.225, 15.003], [6.92, 10.474, 6.462], [6.571, 0.607, 14.56], [5.449, 0.636, 6.796], [6.545, 5.991, 6.735], [4.589, 6.034, 11.922], [3.738, 6.014, 6.458], [5.057, 3.62, 8.21], [6.692, 3.796, 10.115], [7.717, 6.801, 5.979], [5.443, 2.107, 6.116], [2.614, 6.814, 5.626], [1.752, 9.341, 6.092], [2.037, 7.174, 10.256], [5.653, 4.68, 9.273], [9.348, 0.839, 7.434], [1.266, 7.563, 7.818], [8.144, 7.9, 11.009], [9.539, 5.99, 7.423], [3.376, 6.123, 8.043], [4.101, 7.61, 11.926], [6.095, 9.586, 14.3], [9.103, 8.836, 6.565], [4.694, 9.096, 11.881], [0.1, 1.693, 9.575], [10.342, 3.314, 7.463], [0.368, 5.777, 16.302], [8.198, 3.989, 10.642], [9.23, 7.217, 6.379], [3.961, 1.48, 12.111], [6.208, 1.508, 15.885], [4.642, 5.383, 10.357], [9.104, 4.428, 9.388], [9.669, 1.35, 10.947], [4.172, 0.146, 9.421], [0.786, 7.939, 11.004], [9.841, 8.273, 17.184], [6.066, 9.238, 12.704], [10.395, 6.716, 11.626], [8.776, 6.696, 11.958], [7.96, 9.428, 8.659], [7.791, 6.506, 16.862], [8.676, 0.078, 10.769], [6.523, 4.466, 6.167], [3.907, 4.44, 6.03], [3.986, 0.092, 6.276], [8.728, 9.131, 10.083], [1.427, 7.761, 6.201], [8.323, 10.082, 7.232], [5.008, 2.499, 12.677], [3.327, 5.174, 12.522], [5.176, 6.732, 6.268], [1.083, 5.178, 8.854], [6.45, 5.825, 8.386], [5.37, 0.556, 8.415], [7.688, 3.782, 20.376], [1.069, 5.567, 18.915], [7.845, 4.43, 22.59], [4.349, 10.103, 18.782], [6.142, 1.024, 19.214], [4.772, 7.422, 19.63], [7.846, 8.211, 23.969], [0.851, 6.964, 22.388], [4.346, 4.436, 22.6], [6.096, 5.546, 22.874], [4.344, 8.214, 23.975], [9.542, 4.714, 20.756], [6.096, 0.302, 22.882], [0.846, 4.435, 22.6], [9.595, 1.665, 24.362], [6.126, 5.148, 20.684], [2.595, 1.67, 24.369], [4.345, 2.966, 23.993], [6.096, 1.667, 24.36], [0.857, 9.474, 20.33], [8.2, 8.919, 20.538], [6.0, 10.205, 20.825], [2.596, 9.362, 24.406], [2.596, 4.114, 24.413], [0.332, 4.077, 11.67], [4.582, 2.308, 18.657], [9.592, 4.11, 24.411], [0.848, 9.689, 22.59], [4.338, 1.716, 22.406], [10.074, 3.359, 16.08], [2.594, 6.919, 24.353], [6.089, 0.371, 17.095], [7.844, 1.712, 22.404], [2.538, 2.821, 20.019], [7.594, 7.465, 19.291], [7.652, 10.028, 19.0], [4.983, 5.182, 15.406], [6.185, 6.264, 18.571], [9.594, 10.39, 20.864], [4.334, 6.965, 22.389], [9.072, 2.253, 17.383], [0.848, 8.212, 23.974], [6.098, 9.358, 24.401], [2.596, 0.308, 22.887], [7.846, 9.685, 22.583], [1.036, 8.753, 14.992], [0.181, 0.999, 12.111], [4.344, 9.689, 22.59], [0.582, 9.849, 16.655], [0.846, 2.965, 23.994], [4.373, 3.76, 20.224], [9.597, 6.915, 24.341], [0.901, 4.046, 20.197], [9.596, 5.546, 22.873], [2.595, 5.552, 22.878], [4.15, 9.114, 20.508], [6.009, 2.601, 20.617], [6.099, 4.112, 24.412], [7.389, 2.515, 16.285], [9.939, 8.028, 19.993], [6.094, 6.918, 24.34], [0.847, 1.717, 22.407], [7.846, 2.963, 23.99], [2.618, 10.482, 20.843], [2.863, 7.683, 17.414], [9.594, 9.355, 24.399], [1.01, 10.388, 18.592], [4.124, 9.11, 16.964], [9.597, 0.302, 22.883], [2.737, 5.19, 20.774], [7.844, 6.958, 22.386], [2.929, 6.514, 19.05], [9.546, 6.32, 18.229], [2.208, 3.493, 16.598], [2.548, 2.082, 12.719], [2.579, 1.681, 18.133], [0.522, 6.768, 14.245], [10.631, 2.868, 18.771], [9.282, 0.348, 16.912], [5.733, 7.848, 17.244], [2.651, 10.518, 16.647], [1.512, 4.624, 14.421], [3.836, 3.784, 14.625], [2.358, 8.063, 20.193], [1.43, 10.549, 13.58], [1.314, 8.707, 12.281], [0.652, 0.825, 15.224], [4.407, 5.077, 18.653], [7.738, 4.81, 18.68], [7.732, 9.001, 17.111], [7.209, 8.589, 14.935], [7.878, 2.175, 19.063], [2.058, 3.804, 11.307], [4.746, 2.167, 15.671], [6.821, 6.342, 14.807]]}, "run_times": ["melt and quench of 2 cells with the learned potential PET-MAD, 64 runs (167 atoms): 2,068 to 5,262 s each on 4 vCPUs (AMD EPYC, Intel Xeon).", "r²SCAN relaxation in VASP, 128 runs (167 atoms): 1,281 to 13,931 s each on 16 vCPUs (AMD EPYC, Intel Xeon).", "HSE06 single point in VASP, 4 runs (167 atoms): 1,666 to 3,541 s each on 16 vCPUs (AMD EPYC, Intel Xeon)."]}